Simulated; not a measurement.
{"film": "amorphous In–Ga–Zn oxide (In:Ga:Zn = 2:2:1)", "defect": "none", "method": "Plane-wave PAW DFT in VASP 6.6.1, with the potentials In_d, Ga_d_GW, Zn, O and H, at 450 eV, in a periodic amorphous cell of about 72 metal atoms, made self-consistent at the one k-point (¼, ¼, ¼). Each run begins with a rough one in PBEsol, which in a charged cell gives a BRMIX warning, as it starts from neutral atoms. Every run is a single point at a structure that r²SCAN relaxed in our DFT code, in a cell that a learned potential had quenched. r²SCAN and LAK are meta-GGAs, and HSE06 is a screened hybrid. A quadrupole coupling, as NMR sees it, is C_Q = eQV_zz/h, where V_zz is the largest principal value in size of the electric field gradient at the nucleus, with the atoms at rest and no spin. η is that tensor's asymmetry, from 0 to 1, and near 1 the sign of C_Q means little. Q is 2.85783 for ²H, −25.58 for ¹⁷O, 772 for ¹¹⁵In, 107 for ⁷¹Ga and 122 for ⁶⁷Zn, in mb (Pyykkö, Mol. Phys. 116, 1328, 2018), the last good to 8%. The cores are frozen, so their polarisation is left out. Semicore r²SCAN frees the s and p shells under the metals' d shells, with their _sv_GW potentials at 520 eV. In, Ga and Zn count as bonded to O within 2.65, 2.35 and 2.5 Å, and to H within 2.45, 2.2 and 2.25, and H to O within 1.3.", "film's_making": "The film is modelled by 8 cubic, periodic and stoichiometric cells of 168 atoms, with no surface and no hydrogen of their own. A learned potential cooled each from a melt, at 10 K/ps from 1,900 to 700 K, at no pressure. r²SCAN relaxed the cells to zero pressure, though a cube keeps a shear stress of about 1 GPa, and aged them: it put a vacancy (neutral, and +2) or a proton at each O, or a hydride beside each metal atom, relaxed, undid that and relaxed again, and kept any form that was over 0.04 eV lower with no O–O or metal–metal bond. A wider search can still find lower ones. A sputtered or ALD film isn't made so, and its structure may differ.", "known_errors": "Against PySCF's r²SCAN with all electrons in 11 small molecules, the gradients at In, Ga and Zn were on average 10 to 12% too small with the usual potentials, and 2 to 4% with semicore ones, which free the next s and p shells. With either they were about 4% too small at O, and 3% too large at H. In four cells of amorphous InGaZnO₄, semicore potentials raised In's by 10%, Ga's by 9% and Zn's by 4%. No value here is corrected for that. In five defects' cells with the usual potentials, a cutoff of 600 eV or four k-points moved an element's in r²SCAN by under 1% on average. No larger cell was tried, and no second code has repeated a film.", "lab_check": "Against seven measured couplings of Zn, Ga and O in crystalline oxides and hydroxides, r²SCAN's median miss was 20%, which misses our bar of 15%, LAK's 20% and HSE06's 18%. r²SCAN's were 20 to 26% too small at three Ga, 43% at the one Zn, and up to 17% too large at three O. With semicore potentials, which we tried afterwards, its median miss was 18%. We found none at In or H, or in a film.", "summary_of": "Quadrupole couplings", "density_g/cm³": 5.88, "cells": 8, "the mean size of ¹¹⁵In's C_Q over a cell's atoms, in MHz": {"values": 8, "mean": {"r²SCAN": 208, "LAK": 206, "HSE06": 220, "semicore r²SCAN": 227}, "standard_deviation": {"r²SCAN": 13, "LAK": 13, "HSE06": 14, "semicore r²SCAN": 13}, "least": {"r²SCAN": 191, "LAK": 189, "HSE06": 201, "semicore r²SCAN": 208}, "most": {"r²SCAN": 229, "LAK": 227, "HSE06": 241, "semicore r²SCAN": 248}}, "the mean size of ¹⁷O's C_Q over a cell's atoms, in MHz": {"values": 8, "mean": {"r²SCAN": 3.97, "LAK": 3.71, "HSE06": 4.13, "semicore r²SCAN": 3.97}, "standard_deviation": {"r²SCAN": 0.15, "LAK": 0.14, "HSE06": 0.16, "semicore r²SCAN": 0.15}, "least": {"r²SCAN": 3.7, "LAK": 3.47, "HSE06": 3.85, "semicore r²SCAN": 3.7}, "most": {"r²SCAN": 4.12, "LAK": 3.83, "HSE06": 4.3, "semicore r²SCAN": 4.12}}, "the mean size of ⁶⁷Zn's C_Q over a cell's atoms, in MHz": {"values": 8, "mean": {"r²SCAN": 20.3, "LAK": 20.6, "HSE06": 20.9, "semicore r²SCAN": 21.1}, "standard_deviation": {"r²SCAN": 2.3, "LAK": 2.4, "HSE06": 2.3, "semicore r²SCAN": 2.4}, "least": {"r²SCAN": 17.0, "LAK": 17.3, "HSE06": 17.6, "semicore r²SCAN": 18.1}, "most": {"r²SCAN": 24.6, "LAK": 25.0, "HSE06": 25.1, "semicore r²SCAN": 25.6}}, "the mean size of ⁷¹Ga's C_Q over a cell's atoms, in MHz": {"values": 8, "mean": {"r²SCAN": 16.1, "LAK": 16.2, "HSE06": 16.7, "semicore r²SCAN": 17.5}, "standard_deviation": {"r²SCAN": 0.7, "LAK": 0.7, "HSE06": 0.7, "semicore r²SCAN": 0.7}, "least": {"r²SCAN": 14.9, "LAK": 15.0, "HSE06": 15.5, "semicore r²SCAN": 16.3}, "most": {"r²SCAN": 17.0, "LAK": 17.1, "HSE06": 17.7, "semicore r²SCAN": 18.6}}}